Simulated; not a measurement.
{"material": "amorphous SiO₂/largely crystalline HfO₂ with an oxide layer of W, at 10.9×10¹⁴ cations/cm²", "family": "thinner and thicker dipole layers between amorphous silica and largely crystalline hafnia", "design": {"dopant": "W", "codopant": null, "share": 50, "cations": 12}, "added_cations_1e14_per_cm2": {"W": 10.88}, "method": "Learned potentials made this structure. NEP89 quenched the two films, and PET-MAD relaxed them, and then, with every mass set to 25 u, melted the middle of the stack at 5000 K, held it at 3200 K for 4.5 ps, cooled it to 1400 K in 9 ps and then to 100 K, and relaxed it. r²SCAN at 500 eV (PAW, Γ point, dipole correction) then relaxed it for up to 12 steps, towards 0.12 eV/Å. Atoms tagged 0 stayed where the potentials put them, and those tagged 2 moved as one body. The undoped stacks' and crystalline oxides' values were calculated beforehand in the DFT code, with the same PAW files. A threshold shift is the vacuum step of a blank, which is the same stack with a layer of HfO₂, less this stack's. Each film's order is measured by the strongest Bragg peak of its outermost 12 cations, which is 1 in a perfect crystal. With only that many atoms, even a glass has a sizeable peak by chance. They are mostly atoms that are held during the melt, so either film can be less ordered nearer the layer. A cell counts only if a chain of bonds to oxygen joins the silica to the hafnia. By our own rule, a bond is within 1.25 times the sum of two covalent radii, or 3.1 Å for Ag, Cd, Hg, Tl, Pb, Bi and Po. This test wasn't applied to the blank's cells, or to those of the check against measurements. The blank's layer has as many cations as this one. What HSE06 adds to the blank is taken from a blank with eight.", "check_against_measurements": "At this dose the method failed its check. With La, Al and Y, mean shifts from the blank were 0.37 V off, where predicting no shift gives 0.29, though the three came out in the measured order. From the stack with no layer, which wasn't the check's zero, they were 0.20 V off. The measured values were interpolated or scaled from other doses, and the other elements and quantities are unchecked at this one. No measured shift was compared for W.", "limits": "There is no silicon channel, gate metal or fixed charge, and the layer was put at the interface by hand. The potentials have no explicit long-range electrostatics. PET-MAD's energies favour large dipoles more than r²SCAN's do, so it probably exaggerates differences between layers. The slab's free faces can set its gap. The melt's height is fixed by an assumed volume for each oxide, which the added thickness mostly repeats.", "zero_of_the_shifts": "The blank only adds HfO₂ to HfO₂, which should shift nothing, yet its vacuum step lies 0.41 ± 0.05 V from that of the stack with no layer, for an unknown cause. So the zero of these shifts is unsure by about that much, and those from the blank were mostly more negative than the measured ones. This layer's mean shift is negative from the blank and positive from the stack with no layer, so the calculation doesn't show which way it moves a threshold.", "threshold_shift_of_all_cells_V": {"mean": -0.392, "standard_error": 0.086, "cells": 108, "mean_from_the_stack_with_no_layer": 0.01}, "r2SCAN": {"vacuum_step_hafnia_less_silica_eV": -1.568, "slab_gap_eV": 2.843, "highest_filled_state_shares": {"O": 0.95, "Si": 0.0, "Hf": 0.05, "W": 0.0}, "lowest_empty_state_shares": {"O": 0.39, "Si": 0.01, "Hf": 0.02, "W": 0.58}, "threshold_shift_V": -0.236, "largest_force_left_eV_per_angstrom": 0.119, "dopants": {"W": {"effective_coordination_number": 4.36, "oxygen_bond_angstrom": 1.817, "share_of_its_oxygens_on_Si": 0.18, "share_of_its_oxygens_on_Hf": 0.51}}, "strongest_Bragg_peak_of_the_outermost": {"Hf": 1.0, "Si": 0.58}, "fewest_bonds_to_cut_to_part_the_films": 6, "Si_O_Si_bridges": 44, "oxygens_on_one_Si": 9, "O_O_bonds": 0}, "structure_from_the_learned_potentials": {"cell_angstrom": [10.5, 10.5, 33.0], "elements": "O O Si O O O O Si O O O Si O O O Si O Si Si O O O O O O O Si O Si Si O O O Si O O Si O Si O Si O O O O Si O O Si O Si O O O O Si O O Si O O Si Si O O Si Si O Si Si O O O O Hf O O O O O O O O O Hf Hf O Hf Hf O O Hf O Hf O O O Hf O Hf Hf O O O O O O Hf Hf O O O Hf Hf O O Hf O Hf O O Hf O O O Hf O O O O Hf Hf O Hf O O O Hf O O O O Hf Hf O O W W O W O O O O O O O O O O O W O O O O O O W W O O W O W O O W O O O O O W O O O O O W O W", "tags": "100010011000011001001011001001101010111110011001111100111000010011110011221211122212221211122112112121212221221112121211222212211112221121112121111111111111111111111111111111111111111111111111", "positions_angstrom": [[6.33, 9.074, 10.008], [10.329, 9.98, 5.571], [3.38, 1.358, 6.274], [6.757, 5.049, 8.468], [0.928, 9.25, 9.855], [6.169, 8.656, 5.771], [4.841, 9.188, 7.953], [2.827, 7.764, 13.208], [4.192, 0.317, 16.41], [3.032, 5.545, 5.346], [8.821, 7.913, 5.647], [7.364, 7.682, 6.314], [7.902, 3.769, 6.499], [8.162, 7.369, 10.598], [3.167, 2.264, 10.556], [0.332, 0.782, 6.389], [10.494, 8.426, 7.679], [4.159, 2.097, 9.29], [10.331, 9.633, 8.768], [9.469, 2.91, 8.495], [9.371, 4.039, 10.882], [4.723, 3.605, 9.095], [5.238, 5.741, 10.533], [5.19, 0.876, 9.625], [10.488, 4.592, 6.791], [1.016, 7.548, 5.38], [10.339, 3.407, 9.786], [3.54, 8.05, 6.008], [9.413, 3.357, 6.934], [5.209, 6.061, 12.119], [8.109, 2.806, 12.885], [0.295, 0.471, 7.993], [0.601, 2.195, 10.538], [10.304, 8.426, 6.049], [3.844, 6.626, 12.737], [1.853, 0.997, 5.954], [2.158, 9.35, 10.854], [6.308, 7.159, 12.486], [1.896, 1.8, 11.424], [6.818, 3.603, 10.701], [8.676, 1.901, 14.082], [9.912, 2.078, 6.067], [6.963, 6.157, 6.011], [5.213, 4.53, 12.818], [0.871, 4.556, 9.259], [3.625, 4.202, 6.112], [1.872, 6.428, 7.511], [3.454, 9.024, 13.962], [7.697, 8.415, 9.441], [3.64, 9.3, 10.213], [5.899, 4.504, 9.72], [1.966, 0.216, 11.659], [3.558, 1.579, 7.881], [3.666, 2.724, 5.422], [1.881, 2.286, 12.982], [4.99, 9.766, 9.45], [1.707, 7.073, 14.201], [4.324, 0.111, 5.807], [2.386, 6.914, 6.028], [5.187, 4.408, 6.48], [7.48, 7.823, 7.914], [7.978, 7.026, 12.212], [4.714, 9.126, 6.352], [2.556, 3.998, 7.336], [1.196, 4.919, 12.346], [8.022, 3.94, 11.735], [1.133, 1.512, 14.21], [8.894, 2.681, 15.491], [6.7, 4.818, 6.857], [1.29, 4.928, 7.747], [7.818, 5.361, 12.422], [8.823, 9.608, 9.336], [6.368, 5.837, 27.59], [1.118, 8.591, 25.829], [3.002, 3.722, 21.936], [1.109, 5.864, 25.638], [1.857, 0.22, 14.82], [1.01, 2.504, 15.498], [4.482, 4.992, 21.865], [4.622, 8.593, 25.817], [4.62, 0.618, 25.632], [6.368, 0.587, 27.585], [4.191, 5.76, 17.723], [2.865, 5.839, 27.584], [9.87, 9.711, 26.127], [8.116, 1.874, 27.222], [1.583, 7.7, 22.81], [8.117, 7.123, 27.219], [0.998, 0.984, 23.605], [2.968, 10.041, 23.923], [6.192, 4.004, 19.956], [4.618, 1.876, 27.216], [4.616, 3.342, 25.827], [4.528, 0.928, 23.365], [4.529, 2.216, 21.718], [9.868, 8.276, 27.654], [9.069, 9.293, 15.682], [8.273, 0.568, 23.413], [6.366, 8.279, 27.641], [4.817, 5.892, 23.535], [4.617, 7.128, 27.211], [1.317, 10.134, 22.061], [6.365, 3.028, 27.651], [4.168, 7.724, 22.74], [1.114, 3.339, 25.826], [9.865, 5.834, 27.59], [8.124, 8.588, 25.829], [10.074, 8.737, 22.202], [9.863, 4.458, 26.119], [9.864, 3.026, 27.647], [6.366, 4.631, 24.046], [9.822, 4.658, 24.052], [8.111, 5.717, 23.566], [2.864, 4.459, 26.119], [9.659, 6.974, 23.084], [2.871, 8.278, 27.64], [5.583, 7.03, 16.709], [9.871, 0.586, 27.598], [1.017, 8.43, 18.881], [9.668, 6.817, 12.695], [2.865, 3.028, 27.646], [2.871, 9.711, 26.116], [8.123, 0.612, 25.641], [4.619, 5.863, 25.634], [6.552, 7.123, 23.449], [1.116, 1.875, 27.218], [2.872, 0.587, 27.583], [2.675, 2.12, 23.363], [1.296, 4.423, 17.239], [6.179, 10.042, 23.93], [6.238, 2.023, 20.574], [6.368, 4.46, 26.121], [8.114, 3.335, 25.827], [1.114, 7.125, 27.218], [9.783, 1.882, 23.577], [5.033, 1.453, 18.984], [8.115, 5.862, 25.638], [0.915, 5.777, 23.446], [2.897, 4.924, 23.937], [8.072, 9.141, 22.447], [1.113, 0.616, 25.638], [10.033, 9.859, 24.019], [6.374, 9.711, 26.116], [6.148, 8.714, 22.26], [7.804, 5.088, 21.696], [6.232, 7.151, 20.756], [0.446, 5.872, 13.539], [2.705, 4.977, 18.317], [1.988, 8.142, 11.889], [9.92, 1.257, 19.961], [5.33, 8.55, 18.226], [6.712, 6.16, 18.266], [9.449, 0.319, 21.452], [3.85, 7.969, 16.167], [7.721, 6.893, 16.184], [10.23, 7.394, 17.608], [5.496, 5.424, 15.444], [3.679, 3.175, 17.382], [4.443, 10.026, 21.892], [10.148, 2.392, 17.954], [7.566, 0.699, 14.25], [4.638, 4.154, 14.531], [2.929, 4.051, 19.807], [8.709, 5.949, 19.532], [2.964, 4.447, 14.695], [5.019, 2.504, 15.114], [1.286, 4.728, 21.901], [2.616, 8.661, 20.365], [6.687, 9.614, 18.611], [2.819, 8.926, 22.118], [9.166, 4.847, 17.182], [1.917, 6.49, 18.856], [8.66, 6.528, 17.666], [6.258, 8.725, 15.441], [10.294, 3.422, 16.557], [6.834, 1.578, 22.472], [8.122, 8.52, 13.135], [6.992, 5.617, 20.169], [6.566, 10.201, 20.336], [1.879, 9.324, 17.124], [10.366, 8.106, 20.394], [8.05, 8.501, 18.433], [0.134, 10.38, 19.016], [3.066, 9.582, 15.809], [6.407, 3.086, 17.284], [10.104, 1.218, 13.712], [6.764, 0.358, 17.359], [0.667, 2.255, 20.634], [10.336, 4.849, 14.846], [5.05, 2.06, 17.251], [8.222, 1.972, 19.819], [7.714, 9.394, 14.66]]}, "structure_after_r2SCAN": {"cell_angstrom": [10.5, 10.5, 33.0], "elements": "O O Si O O O O Si O O O Si O O O Si O Si Si O O O O O O O Si O Si Si O O O Si O O Si O Si O Si O O O O Si O O Si O Si O O O O Si O O Si O O Si Si O O Si Si O Si Si O O O O Hf O O O O O O O O O Hf Hf O Hf Hf O O Hf O Hf O O O Hf O Hf Hf O O O O O O Hf Hf O O O Hf Hf O O Hf O Hf O O Hf O O O Hf O O O O Hf Hf O Hf O O O Hf O O O O Hf Hf O O W W O W O O O O O O O O O O O W O O O O O O W W O O W O W O O W O O O O O W O O O O O W O W", "tags": "100010011000011001001011001001101010111110011001111100111000010011110011221211122212221211122112112121212221221112121211222212211112221121112121111111111111111111111111111111111111111111111111", "positions_angstrom": [[6.325, 9.085, 10.004], [10.329, 9.98, 5.571], [3.38, 1.358, 6.274], [6.757, 5.049, 8.468], [0.923, 9.264, 9.859], [6.169, 8.656, 5.771], [4.841, 9.188, 7.953], [2.844, 7.891, 13.217], [4.208, 0.49, 16.387], [3.032, 5.545, 5.346], [8.821, 7.913, 5.647], [7.364, 7.682, 6.314], [7.902, 3.769, 6.499], [8.188, 7.406, 10.569], [3.146, 2.278, 10.53], [0.332, 0.782, 6.389], [10.494, 8.426, 7.679], [4.157, 2.101, 9.284], [10.331, 9.633, 8.768], [9.469, 2.91, 8.495], [9.346, 4.127, 10.835], [4.723, 3.605, 9.095], [5.184, 5.8, 10.49], [5.199, 0.891, 9.621], [10.488, 4.592, 6.791], [1.016, 7.548, 5.38], [10.321, 3.443, 9.78], [3.54, 8.05, 6.008], [9.413, 3.357, 6.934], [5.177, 6.148, 12.072], [8.13, 2.944, 12.892], [0.295, 0.471, 7.993], [0.564, 2.242, 10.565], [10.304, 8.426, 6.049], [3.848, 6.74, 12.742], [1.853, 0.997, 5.954], [2.146, 9.405, 10.859], [6.3, 7.219, 12.43], [1.879, 1.852, 11.417], [6.787, 3.698, 10.743], [8.685, 2.054, 14.092], [9.912, 2.078, 6.067], [6.963, 6.157, 6.011], [5.198, 4.632, 12.792], [0.879, 4.566, 9.26], [3.625, 4.202, 6.112], [1.872, 6.428, 7.511], [3.453, 9.186, 13.919], [7.694, 8.445, 9.42], [3.632, 9.352, 10.225], [5.871, 4.543, 9.714], [1.929, 0.27, 11.66], [3.558, 1.579, 7.881], [3.666, 2.724, 5.422], [1.896, 2.394, 12.956], [4.987, 9.781, 9.445], [1.73, 7.218, 14.234], [4.324, 0.111, 5.807], [2.386, 6.914, 6.028], [5.187, 4.408, 6.48], [7.48, 7.823, 7.914], [7.972, 7.131, 12.184], [4.714, 9.126, 6.352], [2.556, 3.998, 7.336], [1.151, 5.081, 12.356], [8.025, 4.054, 11.727], [1.14, 1.677, 14.208], [8.898, 2.863, 15.488], [6.7, 4.818, 6.857], [1.29, 4.928, 7.747], [7.873, 5.47, 12.431], [8.814, 9.639, 9.309], [6.379, 6.264, 27.542], [1.129, 9.018, 25.781], [3.032, 4.11, 21.915], [1.121, 6.291, 25.59], [1.867, 0.38, 14.798], [1.017, 2.688, 15.483], [4.519, 5.381, 21.82], [4.633, 9.02, 25.769], [4.632, 1.045, 25.584], [6.38, 1.014, 27.537], [4.185, 5.963, 17.657], [2.877, 6.266, 27.535], [9.882, 10.138, 26.078], [8.128, 2.301, 27.174], [1.593, 8.091, 22.775], [8.128, 7.55, 27.171], [1.008, 1.38, 23.547], [2.971, 10.432, 23.879], [6.165, 4.293, 19.927], [4.629, 2.303, 27.168], [4.628, 3.769, 25.779], [4.544, 1.311, 23.313], [4.536, 2.593, 21.671], [9.879, 8.703, 27.606], [9.114, 9.396, 15.559], [8.29, 0.946, 23.351], [6.377, 8.706, 27.593], [4.838, 6.296, 23.487], [4.629, 7.555, 27.163], [1.344, 10.531, 21.994], [6.377, 3.455, 27.602], [4.188, 8.127, 22.71], [1.125, 3.766, 25.778], [9.876, 6.261, 27.542], [8.135, 9.015, 25.781], [10.078, 9.117, 22.154], [9.874, 4.885, 26.071], [9.876, 3.453, 27.599], [6.374, 5.027, 24.007], [9.842, 5.051, 24.008], [8.13, 6.095, 23.517], [2.876, 4.886, 26.071], [9.667, 7.345, 23.02], [2.882, 8.705, 27.592], [5.596, 7.23, 16.674], [9.882, 1.013, 27.55], [1.005, 8.702, 18.859], [9.639, 7.009, 12.773], [2.877, 3.454, 27.598], [2.882, 10.138, 26.067], [8.135, 1.039, 25.593], [4.63, 6.29, 25.586], [6.579, 7.492, 23.364], [1.127, 2.302, 27.17], [2.884, 1.014, 27.535], [2.688, 2.515, 23.33], [1.302, 4.644, 17.213], [6.162, 10.422, 23.883], [6.227, 2.321, 20.494], [6.379, 4.886, 26.073], [8.126, 3.762, 25.778], [1.126, 7.552, 27.17], [9.791, 2.267, 23.474], [5.026, 1.638, 18.961], [8.126, 6.289, 25.589], [0.928, 6.162, 23.388], [2.917, 5.322, 23.89], [8.082, 9.504, 22.472], [1.125, 1.043, 25.589], [10.067, 10.266, 23.966], [6.386, 10.138, 26.068], [6.169, 9.099, 22.191], [7.785, 5.394, 21.674], [6.251, 7.483, 20.708], [0.446, 6.053, 13.557], [2.692, 5.24, 18.292], [1.972, 8.205, 11.903], [9.921, 1.566, 19.888], [5.344, 8.768, 18.173], [6.714, 6.403, 18.247], [9.441, 0.621, 21.389], [3.866, 8.145, 16.106], [7.742, 7.061, 16.159], [10.238, 7.602, 17.594], [5.509, 5.62, 15.4], [3.654, 3.367, 17.386], [4.426, 10.42, 21.825], [10.146, 2.605, 17.934], [7.568, 0.863, 14.26], [4.643, 4.33, 14.524], [2.94, 4.337, 19.79], [8.696, 6.194, 19.518], [2.972, 4.628, 14.692], [5.016, 2.678, 15.115], [1.312, 5.115, 21.849], [2.61, 8.983, 20.335], [6.703, 9.824, 18.587], [2.826, 9.318, 22.077], [9.165, 5.036, 17.183], [1.938, 6.76, 18.831], [8.673, 6.733, 17.656], [6.284, 8.907, 15.423], [10.298, 3.632, 16.527], [6.82, 1.899, 22.394], [8.03, 8.687, 13.035], [6.96, 5.91, 20.159], [6.57, 10.406, 20.326], [1.908, 9.524, 17.111], [10.351, 8.412, 20.368], [8.071, 8.719, 18.398], [0.17, 10.664, 18.999], [3.079, 9.762, 15.781], [6.373, 3.31, 17.285], [10.109, 1.366, 13.73], [6.815, 0.571, 17.348], [0.629, 2.586, 20.59], [10.346, 5.033, 14.876], [5.028, 2.271, 17.23], [8.199, 2.243, 19.762], [7.725, 9.547, 14.592]]}, "notes_on_the_results": {"note": "This is one small cell. Its step scatters from cell to cell by 0.6 to 1.2 V, depending on the layer, so only the mean of many is a prediction. A state's shares are as the DFT code divides it among the atoms, and another division would give other shares. In 25 of the 108 cells in the mean, cutting 3 bonds or fewer would part the two films. The other 83 have a mean shift of −0.36 ± 0.10 V."}, "run_times": ["melt and quench of 2 cells with the learned potential PET-MAD, 64 runs (192 atoms): 2,823 to 6,207 s each on 4 vCPUs (AMD EPYC, Intel Xeon).", "r²SCAN relaxation, 128 runs (192 atoms): 179 to 1,510 s each on 16 vCPUs (AMD EPYC, Intel Xeon).", "HSE06 single point, 4 runs (192 atoms): 663 to 1,367 s each on 16 vCPUs (AMD EPYC, Intel Xeon)."]}